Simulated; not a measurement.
{"formula": "Sr3Pt2P3", "space_group": "Cmcm", "property": "orbital make-up of the electronic states", "method": {"name": "r²SCAN, with Löwdin's projections of the states", "program": "our DFT code", "known_error": "In our tests on 61 crystals, our DFT code and VASP agreed within 0.05 eV on a centre and 1 point on a share nine times in ten, but another choice of orbitals often changes a share by 10 to 60% of itself, and typically moves a centre by 0.1 eV, or by 0.3 for an early metal's d and 0.7 for a metal's p."}, "notes": ["Our DFT code projects the states on free atoms' orbitals, made orthogonal by Löwdin's method, and our own script averages over energy, so counts and shares are approximate.", "A shell's centre is the mean energy of the middle 80% of its filled states, over all its element's atoms, and its marks are the means around their 10% and 90% points. Its count includes its share of the bonds, so a formally empty shell has one too.", "Energies are from the Fermi level, and states are counted down to −12 eV, or −17 for P 3p. A shell may have gaps between its marks, so its centre is a mean and needn't be a level. Weight in a distant band can pull a mark far out, and the centre too.", "Densities of states are of both spins, and are converged to about 5%, except beside narrow peaks and in dips. Those at the Fermi level are averaged over about 0.1 eV, so beside a steep edge they take in its tail.", "The rest of the states lies in shells that aren't named, such as most elements' outer s, or in no orbital, as between the atoms. Most metals' empty p shells aren't projected on, so their neighbours' counts and shares take in part of that weight.", "The empty d shell of Sr is projected on for the shares, and not for the counts.", "The d shell of Sr is wide enough to take in part of the neighbours' states, so its weight at the Fermi level can be too high.", "These states are calculated without spin–orbit coupling, which would split Pt 5d."], "values": {"filled_shells": {"Pt 5d": {"electrons_per_atom": 9.2, "centre_eV": -3.4, "lower_mark_eV": -5.1, "upper_mark_eV": -1.5}, "P 3p": {"electrons_per_atom": 4.2, "centre_eV": -3.27, "lower_mark_eV": -6.0, "upper_mark_eV": -0.7}}, "states_at_the_fermi_level_per_eV_per_atom": 0.28, "mean_states_per_eV_per_atom_in_ranges_from_the_fermi_level": {"−1.5 to 0 eV": 0.51, "−0.3 to 0 eV": 0.4, "0 to 0.3 eV": 0.15, "0 to 1.5 eV": 0.27}, "shares_at_the_fermi_level_percent": {"P 3p": 44, "Pt 5d": 27, "Sr 4d": 23, "the rest": 7}, "states_at_the_fermi_level_per_eV_per_atom_of_its_element": {"Sr 4d": 0.17, "Pt 5d": 0.3, "P 3p": 0.33}}, "structure": {"cell": {"a": 4.217, "b": 11.125, "c": 15.496}, "sites": [["Sr", "4c", 0, 0.0467, 0.25], ["Sr", "8f", 0, 0.3438, 0.094], ["Pt", "8f", 0, 0.3712, 0.6168], ["P", "4c", 0, 0.7525, 0.25], ["P", "8f", 0, 0.0698, 0.0539]], "relaxed_in": "r²SCAN", "starting_structure": "a calculated one from the Alexandria database"}, "ground_state": {"method": "r²SCAN", "program": "our DFT code", "energy_above_hull_meV_per_atom": 72, "magnetic_order": "none"}, "notes_on_the_results": {"notes": ["Within 1.5 eV of the Fermi level the density of states, per eV and atom and averaged over about 0.1 eV, is highest (0.77) at −1.25 eV. Within 1.5 eV of the Fermi level it is lowest (0.077) at +0.35 eV."]}, "run_times": {"this_property": ["Our DFT code, r²SCAN single point with density of states, 2 runs (16 atoms, 243 k-points, 1,445-point k-mesh for the density of states): 45 s to 1.8 min each on 16 vCPUs.", "Of these, the runs added for the analysis of the shells (methods run: r²SCAN) used 12 vCPU-minutes.", "Of these, the runs added for the analysis of the Fermi level (methods run: r²SCAN) used 28 vCPU-minutes.", "A calculation may also rest on runs that weren't added for it."]}}